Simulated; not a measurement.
{"formula": "Pd2AgSb2", "space_group": "C2/m", "property": "Bader charges", "method": {"name": "r²SCAN, with Bader's analysis of the density", "program": "our DFT code", "known_error": "In our tests on over 100 crystals, our DFT code's and VASP's mean charges of an element differed by 0.01 e in the median, and by about 0.3 e at most, in perchlorates, where our DFT code's match a calculation with all the electrons."}, "notes": ["A Bader charge is not an oxidation state: in a salt it's usually smaller, and in an alloy it also counts how the atoms share the space.", "Our own script averages the atoms' charges, and gives any maximum of the density on a bond between two like atoms of a non-metal or metalloid to those atoms.", "Electrons between the atoms, as in an electride, count as an atom's unless the density has a maximum there.", "The values leave out spin–orbit coupling."], "values": {"mean_charges_e": {"Pd": -0.38, "Ag": 0.04, "Sb": 0.36}, "mean_basin_volumes_Å3": {"Pd": 18.7, "Ag": 18.4, "Sb": 23.1}}, "structure": {"cell": {"a": 8.657, "b": 4.319, "c": 5.475, "beta": 95.09}, "sites": [["Pd", "4i", 0.3113, 0, 0.1917], ["Ag", "2a", 0, 0, 0], ["Sb", "4i", 0.364, 0, 0.6931]], "relaxed_in": "r²SCAN", "starting_structure": "a calculated one from the Alexandria database"}, "ground_state": {"method": "r²SCAN", "program": "our DFT code", "energy_above_hull_meV_per_atom": 96, "magnetic_order": "none"}, "run_times": {"this_property": ["Our DFT code, r²SCAN single point with Bader charges (5 atoms, 972 k-points): 44 s on 4 vCPUs (Intel Xeon)."]}}